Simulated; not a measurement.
{"formula": "Cs3NaMo2S8", "space_group": "P-3m1", "property": "electric field gradients and quadrupole couplings", "method": {"name": "r²SCAN+rVV10", "program": "dft", "known_error": "In our tests on 74 crystals, 83 quadrupole couplings of various elements lay typically 10% from the measured ones, and within 25% four times in five, though small ones can be far off."}, "notes": ["The gradients are for atoms at rest. Vzz is the tensor's principal value of largest size. A coupling is the size of eQVzz/h, for the isotope's tabulated quadrupole moment Q (Stone, IAEA, INDC(NDS)-0833, 2021). A site's number counts its element's sites in the structure's order.", "The remaining notes are on the crystal's structure and ground state.", "The gap in r²SCAN+rVV10 is typically 20 to 30% too narrow, by our tests."], "structure": {"cell": {"a": 7.203, "c": 9.654}, "sites": [["Cs", "1a", 0, 0, 0], ["Cs", "2d", "1/3", "2/3", 0.3586], ["Na", "1b", 0, 0, 0.5], ["Mo", "2d", "1/3", "2/3", 0.7743], ["S", "2d", "1/3", "2/3", 0.9978], ["S", "6i", 0.1686, 0.8314, 0.6949]], "relaxed_in": "r²SCAN+rVV10", "starting_structure": "a calculated one from the Alexandria database"}, "values": {"sites": {"Cs1": {"Vzz_1e21_V_per_m2": -6.38, "asymmetry": 0.0, "isotope": "133Cs", "quadrupole_coupling_size_MHz": 0.529, "highest_NQR_line_MHz": 0.113}, "Cs2": {"Vzz_1e21_V_per_m2": 0.63, "asymmetry": 0.0, "isotope": "133Cs", "quadrupole_coupling_size_MHz": 0.052, "highest_NQR_line_MHz": 0.011}, "Na": {"Vzz_1e21_V_per_m2": -0.28, "asymmetry": 0.0, "Vzz_axis": "along c", "isotope": "23Na", "quadrupole_coupling_size_MHz": 0.698, "highest_NQR_line_MHz": 0.349}, "Mo": {"Vzz_1e21_V_per_m2": -2.12, "asymmetry": 0.0, "isotope": "95Mo", "quadrupole_coupling_size_MHz": 1.13, "highest_NQR_line_MHz": 0.338}, "S1": {"Vzz_1e21_V_per_m2": 0.2, "asymmetry": 0.0, "isotope": "33S", "quadrupole_coupling_size_MHz": 0.342, "highest_NQR_line_MHz": 0.171}, "S2": {"Vzz_1e21_V_per_m2": -2.04, "asymmetry": 0.72, "isotope": "33S", "quadrupole_coupling_size_MHz": 3.42, "highest_NQR_line_MHz": 1.85}}}, "ground_state": {"method": "r²SCAN+rVV10", "program": "dft", "energy_above_hull_meV_per_atom": 26, "magnetic_order": "none"}, "run_times": {"this_property": ["r²SCAN+rVV10 single point with electric field gradients (14 atoms, 100 k-points): 27 s on 4 vCPUs (Intel Xeon)."]}}